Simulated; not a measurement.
{"material": "amorphous Hf₃₉La₂₆Al₂₄Ta₁₁ oxide", "nominal_atomic_percent": {"Al": 8.56, "Hf": 13.9, "La": 9.27, "O": 64.35, "Ta": 3.92}, "how_its_cells_were_made": "The learned potential PET-MAD-S 1.6 cooled 6 melts of about 101 atoms (starting temperature 4200 to 4500 K) at 93 to 98 K/ps, with its pressure corrected to DFT's, to 45% of their starting temperature, and then to 300 K in a few ps. VASP, in r²SCAN+rVV10 without spin, then relaxed each glass's atoms and volume at 0 K. Springs kept the hot anions from pairing. So fast a quench leaves more disorder than a real glass has, and the composition may really crystallise or unmix.", "cell": "Number 3 of 6. One cell's values scatter about the glass's.", "atoms_in_the_cell": {"Al": 9, "Hf": 14, "La": 9, "O": 65, "Ta": 4}, "structure": {"method": "A learned potential's quench, last relaxed in r²SCAN+rVV10 by our DFT code.", "cubic_cell_side_angstrom": 10.948, "positions_angstrom": {"Al": [[7.28, 7.98, 1.69], [5.8, 8.76, 9.76], [3.5, 0.99, 3.23], [8.1, 7.66, 4.73], [8.64, 9.6, 10.27], [4.54, 9.52, 1.16], [0.51, 0.63, 10.31], [9.8, 10.04, 5.47], [2.3, 10.1, 5.55]], "Hf": [[4.14, 4.59, 9.47], [9.99, 6.79, 0.51], [8.63, 3.98, 9.95], [2.97, 9.89, 8.93], [2.4, 7.19, 10.74], [0.04, 8.98, 7.9], [8.39, 7.06, 8.28], [9.48, 4.73, 3.09], [6.38, 10.36, 3.97], [3.43, 1.26, 0.22], [3.65, 7.94, 3.53], [8.47, 1.65, 4.53], [9.39, 1.22, 1.43], [2.33, 1.78, 7.99]], "La": [[7.34, 4.06, 6.56], [0.76, 2.54, 4.52], [6.1, 2.34, 1.69], [0.42, 4.97, 7.65], [0.56, 7.09, 4.69], [9.66, 1.5, 7.66], [0.94, 3.84, 0.15], [5.73, 0.44, 7.42], [5.13, 7.54, 6.76]], "O": [[4.02, 9.08, 10.42], [10.28, 0.78, 5.19], [5.0, 4.47, 2.42], [7.11, 9.97, 9.51], [2.59, 5.49, 6.37], [2.37, 0.58, 4.49], [3.31, 2.38, 2.04], [9.43, 10.11, 7.25], [8.53, 6.07, 10.17], [2.9, 10.85, 7.05], [1.19, 3.98, 2.5], [9.68, 0.08, 10.48], [9.28, 3.01, 5.84], [5.09, 0.3, 0.75], [0.89, 2.63, 6.92], [7.46, 3.72, 3.41], [1.81, 10.46, 10.82], [2.69, 6.13, 3.46], [7.74, 0.78, 2.66], [9.73, 4.66, 0.93], [6.5, 7.35, 8.86], [3.88, 0.78, 9.19], [10.68, 10.55, 2.19], [9.58, 8.4, 9.33], [8.17, 2.52, 0.44], [0.69, 9.48, 6.0], [1.8, 1.92, 9.96], [7.34, 8.55, 3.36], [9.76, 2.55, 3.03], [7.11, 6.22, 1.88], [8.69, 8.49, 0.76], [2.91, 10.83, 1.94], [3.93, 2.43, 6.87], [10.36, 3.35, 9.28], [4.8, 9.27, 8.19], [0.64, 6.09, 10.24], [2.89, 5.26, 0.74], [3.76, 6.51, 9.48], [10.54, 7.15, 7.19], [1.72, 8.32, 8.93], [5.33, 6.91, 4.1], [6.95, 1.78, 5.88], [0.23, 1.72, 0.79], [4.55, 3.01, 10.69], [6.01, 8.55, 0.65], [3.18, 8.13, 1.5], [7.72, 2.79, 8.58], [5.7, 9.83, 5.72], [3.22, 8.55, 5.4], [10.18, 6.57, 2.53], [5.45, 4.66, 5.16], [4.87, 9.42, 2.93], [3.09, 3.57, 4.42], [2.49, 3.95, 8.72], [8.1, 5.92, 4.33], [1.65, 8.85, 3.44], [7.49, 7.39, 6.4], [9.65, 8.41, 4.79], [5.2, 1.06, 3.59], [8.17, 10.6, 4.92], [8.87, 5.15, 7.93], [0.78, 0.13, 8.55], [5.09, 4.74, 7.71], [10.76, 4.86, 4.63], [0.66, 8.19, 0.73]], "Ta": [[3.87, 4.17, 6.1], [6.35, 5.41, 3.4], [1.27, 9.66, 1.78], [2.99, 4.48, 2.6]]}}, "density": {"method": "The volume that VASP's r²SCAN+rVV10 gave after the learned potential's quench.", "known_error": "It was 4% from the measured density (root mean square) in 45 oxide glasses and dense films.", "g_per_cm3": 7.28}, "thermal_conductivity": {"method": "Calculated by the harmonic theory of Allen and Feldman, in r²SCAN+rVV10 without spin, by our plane-wave PAW DFT code. That relaxed the cell's atoms again at its volume, to 0.003 eV/Å, and found its force constants by perturbation theory, at 500 eV and Γ. They were interpolated to 4×4×4 wavevectors, with the long-ranged forces of the Born charges. A mode's diffusivity sums its couplings to the others by the heat flux, and we gave that sum's delta function a Gaussian's standard deviation of 1.1 meV, which is four spacings of the lower half of the modes. The modes have Bose–Einstein statistics, and the structure is frozen at every temperature. Anharmonicity, the long free paths of sound waves, any electrons' heat and a film's interfaces are left out.", "known_error": "It usually reads low, and it failed its check on films. For about 55 bulk oxide glasses at room temperature, it gave a median 0.8 of the measured value, and 0.65 to 1.1 for eight in ten. About a quarter of those were measured as diffusivities, which we multiplied by our own heat capacities. For 19 oxide and nitride films the median was 0.8 too, but that range was 0.5 to 1.6, and it predicted the changes between one laboratory's films no better than assuming none. In–Zn and In–Ga–Zn oxides read 0.45 to 0.75, and no oxide of Hf or Zr could be checked. Other temperatures are nearly unchecked, and the cold values can be much lower still, as Si₃N₄'s was at 100 K.", "at_300_k_w_per_m_k": 0.782, "along_x_y_and_z_at_300_k_w_per_m_k": [0.759, 0.776, 0.811], "by_temperature_w_per_m_k": {"100 K": 0.376, "150 K": 0.526, "200 K": 0.64, "250 K": 0.722, "300 K": 0.782, "400 K": 0.857, "500 K": 0.899, "600 K": 0.925}}, "dielectric_response": {"method": "Perturbation theory in r²SCAN+rVV10 by our DFT code, on a shifted 2×2×2 mesh, with the ions' part from the harmonic modes at Γ. One soft mode can dominate that part in a cell.", "known_error": "These weren't themselves checked against measurements. In 356 oxide cells both constants were a median 2% above those of a method in VASP, whose static constant erred by about 25% against measured oxides. That one was 1.6 to 1.8 times too high for five of nine films with much La or Zr, and only 0.4 to 0.6 of the four highest measured constants, those of Nb₂O₅, SrTa₂O₆, LaLuO₃ and a bismuth borate.", "electronic_dielectric_constant": 4.03, "static_dielectric_constant": 20.8, "mean_born_charges_e": {"Al": 2.94, "Hf": 4.79, "La": 4.16, "O": -2.37, "Ta": 5.76}}, "run_times": ["r²SCAN+rVV10 relaxation, perturbation theory with a field and Allen–Feldman sums in our DFT code (101 atoms): 741 s on 16 vCPUs (AMD EPYC)."]}